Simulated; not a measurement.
{"formula": "CsCeMnTe3", "space_group": "Cmcm", "property": "band gap", "method": {"name": "HSE06, without phonons or spin–orbit coupling", "program": "dft", "known_error": "In our tests on 44 magnetic insulators of 3d metals, HSE06 missed the measured gap, mostly an edge of absorption, by 0.7 eV on average, and was usually too wide."}, "notes": ["Whether the gap is direct is judged in the zone of the magnetic cell, which is twice as large as the crystal's primitive cell and folds its bands.", "Spin–orbit coupling, which is left out, splits a partly filled f shell, and may change this gap markedly.", "The remaining notes are on the crystal's structure and ground state.", "r²SCAN leaves the 4f electron of trivalent Ce at the Fermi level, which can make an insulator a metal. A partly filled 4f shell has several states in r²SCAN, and a calculation can end in one that is up to 0.1 eV per atom above the lowest.", "r²SCAN+rVV10 can choose the wrong magnetic order, or give one to a crystal that really has none."], "structure": {"cell": {"a": 4.575, "b": 16.545, "c": 12.127}, "sites": [["Cs", "4c", 0, 0.258, 0.25], ["Ce", "4a", 0, 0, 0], ["Mn", "4c", 0, 0.5401, 0.25], ["Te", "4c", 0, 0.943, 0.25], ["Te", "8f", 0, 0.3727, 0.5614]], "relaxed_in": "r²SCAN+rVV10", "starting_structure": "a calculated one from the Open Quantum Materials Database"}, "values": {"band_gap_eV": 2.38, "gap_type": "indirect", "least_direct_gap_eV": 2.47, "band_gap_with_spin_orbit_eV": null}, "ground_state": {"method": "r²SCAN+rVV10", "program": "dft", "energy_above_hull_meV_per_atom": 0, "band_gap_eV": 0.97, "band_gap_with_spin_orbit_eV": 0.93, "magnetic_order": "antiferromagnetic"}, "notes_on_the_results": {"notes": ["HSE06 with spin–orbit coupling isn't set up here for magnets. The change that the coupling makes in r²SCAN+rVV10 would leave a gap of 2.34 eV, but what it does to this partly filled shell there needn't hold in HSE06."]}, "run_times": {"this_property": ["HSE06 single point with band energies (24 atoms, 6 k-points, bands at 6 k-points, spin-polarised): 28 min on 32 vCPUs (Intel Xeon)."]}}